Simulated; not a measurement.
{"formula": "MgTe", "space_group": "P6_3mc", "property": "relaxed structure and ground state", "method": {"name": "OFR2", "program": "VASP 6.6.1", "in_general": "The crystal is relaxed with density functional theory in VASP, a plane-wave PAW code, using OFR2, a meta-GGA functional that takes the density's Laplacian in place of the orbitals' kinetic energy, with spin. DFT starts from a learned potential's guess (PET-MAD or PET-OMat) where that lies near the starting structure, and from the starting structure too where the guess goes far. A few collinear magnetic orders are tried wherever a moment survives, and the relaxation keeps the starting symmetry unless such an order lowers it. All this is at 0 K, for perfectly ordered crystals, without zero-point energy, spin–orbit coupling, a Hubbard U or long-range dispersion forces. VASP gives the energies, forces and stresses, and our own optimiser moves the atoms and the cell, with the stress corrected for the finite cutoff. In our tests 14 of 17 magnets with up to four atoms gave a result, for 4 to 38 core-hours each, and most larger ones hadn't after three hours on 16 CPUs. Its stress missed its energy's slope by enough to move the volumes of elemental H, Mn and Fe by 4 to 5%, and its forces on Zr were noisy by up to 0.08 eV/Å. Two elements that it doesn't take here converged in it to energies that seem too low by over 0.1 eV per atom, and a compound could do the same.", "caveats": ["Spin–orbit coupling, which is left out, may narrow this gap. In our tests on 257 tellurides, pooled over methods from PBE and r²SCAN to hybrids and G₀W₀, it took 0.2 eV off the gap in the median, and up to 0.6.", "In our tests this functional took one or more elements, which it isn't run on, to energies that seem too low by over 0.1 eV per atom. A compound could do the same."]}, "structure": {"cell": {"a": 4.544, "c": 7.369}, "sites": [["Mg", "2b", "1/3", "2/3", 0], ["Te", "2b", "1/3", "2/3", 0.3771]], "relaxed_in": "OFR2", "starting_structure": "a measured one from the Crystallography Open Database", "before_relaxation": {"space_group": "P6_3mc", "cell": {"a": 4.54, "c": 7.395}, "sites": [["Mg", "2b", "1/3", "2/3", 0], ["Te", "2b", "1/3", "2/3", 0.37]]}}, "values": {"volume_Å3_per_atom": 32.94, "density_g_per_cm3": 3.83, "formation_energy_eV_per_atom": -0.927, "band_gap_eV": 2.85, "least_direct_gap_eV": 2.85, "magnetic_order": "none"}, "measured": ["Measured at an unlisted temperature: a = 4.540 Å and c = 7.395 Å (Klemm and Wahl, Zeitschrift für anorganische und allgemeine Chemie 266, 289, 1951; COD 1538744). The relaxed volume is 0.2% smaller. In the measured cell, the relaxed fractional coordinates put every atom within 0.03 Å of its measured place."], "notes_on_the_results": {"notes": ["Relaxed MgTe: space group P6_3mc, 4 atoms in the primitive cell, 32.94 Å³ per atom, 3.83 g/cm³", "Neighbours: Mg has 4 Te at 2.78 Å [MgTe₄ tetrahedron]. Te has 4 Mg at 2.78 Å.", "Formation energy: −0.927 eV per atom, from hcp Mg (space group P6_3/mmc) and trigonal Te (space group P3_121).", "Magnetism: no moments survive from a start with parallel spins.", "Band gap (OFR2): 2.85 eV, direct, at Γ. Spin–orbit coupling, which is left out, may narrow this gap. In our tests on 257 tellurides, pooled over methods from PBE and r²SCAN to hybrids and G₀W₀, it took 0.2 eV off the gap in the median, and up to 0.6."]}, "run_times": {"this_calculation": ["VASP, OFR2 single point, 2 runs (4 atoms): 70 s (48 k-points, spin-polarised, light settings) and 2.3 min (196 k-points) on 4 vCPUs (AMD EPYC).", "The learned potential PET-OMat, finite-difference Hessian to precondition DFT's relaxation (4 atoms): 13 s on 4 vCPUs (Intel Xeon).", "VASP, OFR2 relaxation (4 atoms, 48 k-points, 3 steps): 8.2 min on 4 vCPUs (AMD EPYC).", "VASP, OFR2 single point with band energies (4 atoms, 75 k-points, bands at 63 k-points): 3.1 min on 4 vCPUs (AMD EPYC).", "Together these used 60 vCPU-minutes."]}}